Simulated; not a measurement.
{"material": "amorphous SiO₂/largely crystalline HfO₂ with an oxide layer of 75% Mo and 25% V", "family": "dipole layers between amorphous silica and largely crystalline hafnia", "design": {"dopant": "V", "codopant": "Mo", "share": 75}, "added_cations_1e14_per_cm2": {"Mo": 5.44, "V": 1.81}, "method": "Learned potentials made this structure. NEP89 quenched the two films, and PET-MAD relaxed them, and then, with every mass set to 25 u, melted the middle of the stack at 5000 K, held it at 3200 K for 4.5 ps, cooled it to 1400 K in 9 ps and then to 100 K, and relaxed it. r²SCAN at 500 eV (PAW, Γ point, dipole correction) then relaxed it for up to 12 steps, towards 0.12 eV/Å. Atoms tagged 0 stayed where the potentials put them, and those tagged 2 moved as one body. The undoped stacks' and crystalline oxides' values were calculated beforehand in the DFT code, with the same PAW files. A threshold shift is the vacuum step of a blank, which is the same stack with a layer of HfO₂, less this stack's.", "check_against_measurements": "This method missed its check: for six elements, differences between mean shifts were 0.32 V off, where 0.25 was allowed and predicting no change gives 0.44. That supports a large change's direction, and not its size. The other quantities are unchecked. No measured shift was compared for Mo. No measured shift was compared for V.", "limits": "There is no silicon channel, gate metal or fixed charge, and the layer was put at the interface by hand. The potentials have no explicit long-range electrostatics. PET-MAD's energies favour large dipoles more than r²SCAN's do, so it probably exaggerates differences between layers. The slab's free faces can set its gap. The melt's height is fixed by an assumed volume for each oxide, which the added thickness mostly repeats.", "note": "This is one small glass. Its step scatters from glass to glass by 0.6 to 1.2 V, depending on the layer, so only the mean of many is a prediction. A state's shares are as the DFT code divides it among the atoms, and another division would give other shares.", "zero_of_the_shifts": "The blank only adds HfO₂ to HfO₂, which should shift nothing, yet its vacuum step lies 0.26 ± 0.05 V from that of the stack with no layer, for an unknown cause. So the zero of these shifts is unsure by about that much, and those from the blank were mostly more negative than the measured ones. This layer's mean shift is negative from the blank and positive from the stack with no layer, so the calculation doesn't show which way it moves a threshold.", "threshold_shift_of_all_cells_V": {"mean": -0.216, "standard_error": 0.086, "cells": 121, "mean_from_the_stack_with_no_layer": 0.033}, "r2SCAN": {"vacuum_step_hafnia_less_silica_eV": 1.421, "slab_gap_eV": 0.432, "highest_filled_state_shares": {"Si": 0.0, "O": 0.95, "Hf": 0.05, "Mo": 0.0, "V": 0.0}, "lowest_empty_state_shares": {"Si": 0.03, "O": 0.4, "Hf": 0.0, "Mo": 0.57, "V": 0.0}, "threshold_shift_V": -3.333, "largest_force_left_eV_per_angstrom": 0.176, "dopants": {"Mo": {"effective_coordination_number": 4.03, "oxygen_bond_angstrom": 1.784, "share_of_its_oxygens_on_Si": 0.36, "share_of_its_oxygens_on_Hf": 0.32}, "V": {"effective_coordination_number": 3.65, "oxygen_bond_angstrom": 1.691, "share_of_its_oxygens_on_Si": 0.62, "share_of_its_oxygens_on_Hf": 0.0}}, "Si_O_Si_bridges": 41, "oxygens_on_one_Si": 14, "O_O_bonds": 0}, "structure_from_the_learned_potentials": {"cell_angstrom": [10.5, 10.5, 31.0], "elements": "Si Si O O O O Si Si O Si Si Si O O Si O O O O O Si Si Si O Si Si O O Si Si O Si O O O O O Si Si O O O O O O O O O O O Si O Si O O O Si O O O Si O O O O O O O O Si Si O O O O O O O O Hf Hf O Hf Hf O O Hf O O Hf Hf O O O Hf O O O O O O O Hf O O Hf Hf Hf Hf O O Hf Hf O O O Hf Hf O O O O O O Hf O O Hf Hf O O O O Hf O O Hf O O O Hf O Hf O O Mo O O O V O Mo O Mo Mo O O V O O O O Mo O O O O O O O O Mo O O O", "tags": "0101000101110111110101010110000011101111000110111011010110100001100110101222221122222221122112121212111111122221122122211121221212122111112211111111111111111111111111111111111", "positions_angstrom": [[0.085, 1.847, 6.455], [1.005, 8.078, 9.43], [5.733, 1.923, 9.118], [1.482, 2.289, 11.559], [9.48, 2.924, 5.824], [9.494, 8.159, 6.395], [8.336, 3.964, 6.451], [1.201, 9.2, 12.397], [6.788, 7.422, 6.166], [4.857, 2.898, 11.643], [6.823, 1.414, 10.133], [2.418, 1.404, 12.568], [6.843, 3.628, 5.876], [5.793, 4.167, 15.576], [6.13, 3.677, 14.083], [2.621, 5.835, 14.563], [9.454, 2.78, 18.061], [8.485, 8.449, 10.722], [8.656, 5.58, 6.347], [5.03, 3.937, 12.9], [0.212, 9.227, 6.746], [10.489, 2.871, 11.644], [4.4, 2.756, 8.723], [9.522, 1.765, 12.29], [8.275, 7.118, 6.827], [8.828, 7.133, 9.868], [1.058, 8.801, 10.851], [4.267, 8.167, 5.384], [3.259, 9.254, 6.134], [3.869, 7.798, 8.502], [1.657, 8.867, 6.023], [5.261, 3.991, 6.137], [5.396, 7.984, 16.8], [8.476, 5.866, 10.909], [6.518, 2.109, 14.12], [4.216, 2.88, 5.512], [4.685, 8.03, 9.862], [7.29, 9.307, 11.399], [7.192, 0.965, 15.044], [4.058, 3.327, 10.244], [1.594, 2.156, 5.906], [10.28, 0.24, 6.259], [2.362, 7.375, 8.93], [6.389, 2.346, 11.406], [10.396, 9.866, 13.052], [8.092, 7.309, 8.447], [8.334, 1.617, 9.599], [3.955, 1.717, 12.272], [7.892, 10.23, 12.549], [3.715, 9.208, 7.705], [9.208, 0.429, 13.152], [6.204, 8.288, 12.05], [5.203, 6.975, 6.063], [8.763, 0.826, 14.651], [8.313, 3.641, 8.032], [1.016, 0.304, 16.136], [4.624, 3.705, 16.66], [0.012, 2.103, 8.057], [10.392, 6.904, 9.575], [4.516, 6.73, 7.503], [3.172, 1.799, 6.183], [5.078, 5.465, 5.438], [3.427, 1.845, 7.794], [10.289, 4.241, 12.589], [10.016, 3.44, 10.208], [3.462, 0.288, 5.627], [4.916, 3.97, 7.75], [1.073, 4.407, 16.628], [6.61, 10.321, 10.352], [9.313, 2.744, 8.925], [2.927, 7.113, 13.635], [0.502, 9.185, 8.365], [2.963, 9.522, 21.875], [4.348, 4.335, 23.803], [1.871, 2.58, 25.561], [4.68, 6.085, 25.615], [9.93, 2.578, 25.616], [1.871, 6.082, 25.562], [1.837, 1.775, 14.034], [9.484, 6.018, 20.283], [3.237, 9.582, 24.088], [7.12, 9.583, 25.56], [5.825, 7.831, 25.19], [0.574, 4.327, 25.191], [4.348, 0.833, 23.804], [1.82, 7.832, 23.602], [0.573, 7.828, 25.189], [5.341, 7.736, 19.907], [8.111, 7.714, 20.007], [0.576, 0.828, 25.191], [8.488, 9.581, 24.088], [3.03, 4.348, 19.982], [5.693, 2.583, 21.704], [9.6, 0.829, 23.803], [4.373, 2.767, 20.135], [7.07, 7.828, 23.602], [3.875, 5.098, 17.124], [1.871, 9.58, 25.561], [0.47, 9.737, 21.362], [7.122, 6.083, 25.562], [0.49, 2.533, 21.71], [5.671, 6.129, 21.858], [9.57, 2.678, 20.259], [7.014, 1.462, 16.566], [3.451, 0.897, 20.154], [1.486, 7.832, 21.456], [1.616, 4.325, 21.466], [3.236, 6.084, 24.088], [5.823, 0.831, 25.19], [4.679, 9.581, 25.615], [7.118, 2.58, 25.56], [6.742, 7.875, 21.45], [9.333, 9.344, 20.132], [9.931, 6.079, 25.613], [1.82, 4.331, 23.605], [4.919, 2.734, 17.891], [8.487, 2.578, 24.089], [8.487, 6.079, 24.088], [4.677, 2.584, 25.616], [8.167, 9.512, 21.945], [3.005, 2.649, 21.924], [6.581, 7.128, 14.567], [9.598, 4.327, 23.804], [8.246, 2.626, 21.978], [3.237, 2.583, 24.088], [7.07, 0.83, 23.604], [8.68, 0.826, 20.242], [5.822, 4.332, 25.191], [4.044, 9.36, 20.042], [7.068, 4.332, 23.605], [8.212, 6.071, 21.952], [1.82, 0.833, 23.603], [9.598, 7.83, 23.801], [6.849, 4.362, 21.509], [5.718, 9.801, 21.235], [2.965, 6.036, 21.986], [7.034, 0.896, 21.514], [2.287, 1.836, 17.493], [4.349, 7.833, 23.801], [9.93, 9.578, 25.615], [1.805, 0.902, 21.44], [0.439, 6.055, 21.771], [4.253, 6.056, 20.4], [6.272, 1.578, 19.622], [3.664, 6.662, 12.249], [1.07, 0.245, 18.025], [0.796, 1.316, 19.53], [4.811, 10.23, 18.163], [3.923, 8.16, 14.364], [5.08, 7.126, 11.308], [8.919, 4.249, 15.725], [8.821, 5.343, 12.638], [0.277, 4.376, 19.899], [2.587, 1.405, 15.753], [9.784, 4.298, 17.189], [6.449, 10.025, 14.949], [0.108, 7.721, 19.935], [2.362, 5.585, 16.324], [1.568, 7.893, 13.259], [7.436, 9.945, 18.432], [3.579, 2.996, 15.592], [5.825, 5.815, 10.849], [6.29, 0.652, 18.089], [2.874, 7.649, 20.021], [9.32, 5.75, 18.058], [2.365, 10.306, 12.392], [8.259, 4.281, 20.084], [1.922, 6.956, 16.94], [3.768, 0.205, 15.619], [7.439, 4.522, 13.438], [5.529, 4.501, 19.949], [5.596, 8.357, 15.18], [9.275, 6.703, 13.473], [2.285, 9.643, 18.519], [10.045, 9.874, 18.222]]}, "structure_after_r2SCAN": {"cell_angstrom": [10.5, 10.5, 31.0], "elements": "Si Si O O O O Si Si O Si Si Si O O Si O O O O O Si Si Si O Si Si O O Si Si O Si O O O O O Si Si O O O O O O O O O O O Si O Si O O O Si O O O Si O O O O O O O O Si Si O O O O O O O O Hf Hf O Hf Hf O O Hf O O Hf Hf O O O Hf O O O O O O O Hf O O Hf Hf Hf Hf O O Hf Hf O O O Hf Hf O O O O O O Hf O O Hf Hf O O O O Hf O O Hf O O O Hf O Hf O O Mo O O O V O Mo O Mo Mo O O V O O O O Mo O O O O O O O O Mo O O O", "tags": "0101000101110111110101010110000011101111000110111011010110100001100110101222221122222221122112121212111111122221122122211121221212122111112211111111111111111111111111111111111", "positions_angstrom": [[0.085, 1.847, 6.455], [1.032, 8.112, 9.458], [5.733, 1.923, 9.118], [1.551, 2.52, 11.598], [9.48, 2.924, 5.824], [9.494, 8.159, 6.395], [8.336, 3.964, 6.451], [1.315, 9.378, 12.387], [6.788, 7.422, 6.166], [4.944, 3.035, 11.641], [6.834, 1.448, 10.149], [2.486, 1.62, 12.613], [6.843, 3.628, 5.876], [5.812, 4.677, 15.451], [6.236, 4.016, 14.07], [2.782, 6.216, 14.763], [9.502, 3.677, 18.414], [8.606, 8.613, 10.624], [8.656, 5.58, 6.347], [5.187, 4.134, 12.82], [0.212, 9.227, 6.746], [10.518, 2.978, 11.646], [4.4, 2.756, 8.723], [9.586, 1.831, 12.259], [8.275, 7.118, 6.827], [8.865, 7.227, 9.858], [1.127, 8.836, 10.872], [4.267, 8.167, 5.384], [3.259, 9.254, 6.134], [3.869, 7.798, 8.502], [1.657, 8.867, 6.023], [5.261, 3.991, 6.137], [5.546, 8.544, 16.998], [8.47, 6.005, 10.912], [6.8, 2.525, 14.238], [4.216, 2.88, 5.512], [4.669, 8.063, 9.868], [7.409, 9.369, 11.423], [7.386, 1.363, 15.229], [4.109, 3.383, 10.226], [1.594, 2.156, 5.906], [10.28, 0.24, 6.259], [2.362, 7.375, 8.93], [6.455, 2.434, 11.386], [10.496, 9.99, 13.068], [8.092, 7.309, 8.447], [8.339, 1.61, 9.575], [4.034, 1.918, 12.345], [7.997, 10.26, 12.596], [3.715, 9.208, 7.705], [9.281, 0.53, 13.196], [6.424, 8.204, 11.981], [5.203, 6.975, 6.063], [8.886, 1.017, 14.669], [8.313, 3.641, 8.032], [1.078, 0.906, 16.435], [4.763, 4.072, 16.59], [0.012, 2.103, 8.057], [10.419, 6.939, 9.575], [4.516, 6.73, 7.503], [3.172, 1.799, 6.183], [5.078, 5.465, 5.438], [3.427, 1.845, 7.794], [10.298, 4.36, 12.557], [10.01, 3.479, 10.186], [3.462, 0.288, 5.627], [4.916, 3.97, 7.75], [1.147, 5.178, 16.942], [6.619, 10.372, 10.44], [9.313, 2.744, 8.925], [3.162, 7.404, 13.755], [0.502, 9.185, 8.365], [3.056, 10.384, 22.258], [4.452, 5.201, 24.188], [1.976, 3.446, 25.946], [4.784, 6.951, 26.0], [10.034, 3.444, 26.0], [1.976, 6.948, 25.947], [1.95, 1.943, 14.084], [9.591, 6.907, 20.65], [3.342, 10.448, 24.473], [7.224, 10.45, 25.944], [5.93, 8.697, 25.574], [0.678, 5.193, 25.576], [4.452, 1.699, 24.189], [1.924, 8.699, 23.987], [0.677, 8.695, 25.574], [5.461, 8.576, 20.302], [8.212, 8.567, 20.356], [0.68, 1.694, 25.576], [8.592, 10.447, 24.473], [3.131, 5.175, 20.395], [5.82, 3.406, 22.173], [9.704, 1.696, 24.188], [4.452, 3.577, 20.73], [7.175, 8.694, 23.987], [4.034, 5.412, 17.208], [1.976, 10.446, 25.946], [0.573, 10.644, 21.676], [7.226, 6.95, 25.947], [0.605, 3.387, 22.064], [5.789, 6.966, 22.232], [9.668, 3.578, 20.629], [7.36, 1.807, 16.749], [3.542, 1.747, 20.542], [1.587, 8.718, 21.833], [1.704, 5.212, 21.856], [3.341, 6.95, 24.473], [5.927, 1.697, 25.575], [4.784, 10.447, 26.0], [7.222, 3.446, 25.945], [6.87, 8.726, 21.833], [9.412, 10.219, 20.418], [10.035, 6.945, 25.998], [1.924, 5.198, 23.99], [5.367, 3.176, 17.745], [8.591, 3.444, 24.474], [8.592, 6.945, 24.473], [4.782, 3.451, 26.001], [8.284, 10.374, 22.284], [3.118, 3.506, 22.337], [6.922, 7.742, 14.852], [9.702, 5.193, 24.189], [8.354, 3.506, 22.338], [3.342, 3.45, 24.473], [7.174, 1.697, 23.989], [8.825, 1.725, 20.619], [5.927, 5.199, 25.576], [4.177, 10.201, 20.448], [7.172, 5.199, 23.99], [8.319, 6.946, 22.32], [1.924, 1.7, 23.988], [9.703, 8.696, 24.186], [6.973, 5.217, 21.897], [5.822, 10.652, 21.647], [3.069, 6.889, 22.37], [7.165, 1.738, 21.878], [2.523, 2.396, 17.612], [4.453, 8.699, 24.186], [10.034, 10.445, 26.0], [1.884, 1.739, 21.842], [0.54, 6.94, 22.137], [4.37, 6.89, 20.806], [6.306, 2.412, 19.973], [3.86, 6.796, 12.385], [1.241, 1.118, 18.432], [0.958, 2.254, 19.827], [4.97, 10.959, 18.519], [4.208, 8.453, 14.375], [5.173, 7.161, 11.292], [8.982, 5.109, 16.035], [8.944, 5.586, 12.64], [0.384, 5.257, 20.277], [2.646, 1.705, 15.876], [9.842, 5.164, 17.51], [6.459, 10.545, 15.015], [0.212, 8.609, 20.299], [2.571, 6.133, 16.554], [1.817, 8.157, 13.29], [7.569, 10.838, 18.964], [3.727, 3.267, 15.601], [5.795, 5.816, 10.745], [6.39, 1.467, 18.415], [2.998, 8.495, 20.43], [9.432, 6.624, 18.381], [2.396, 10.552, 12.252], [8.358, 5.171, 20.447], [2.433, 7.588, 17.13], [3.773, 0.449, 15.813], [7.503, 4.953, 13.463], [5.612, 5.269, 20.353], [5.761, 8.85, 15.367], [9.515, 6.961, 13.365], [2.367, 10.459, 18.986], [10.178, 10.778, 18.538]]}, "run_times": ["melt and quench of 2 cells with the learned potential PET-MAD, 64 runs (175 atoms): 3,344 to 6,126 s each on 4 vCPUs (AMD EPYC, Intel Xeon).", "r²SCAN relaxation, 128 runs (175 atoms): 108 to 1,922 s each on 16 vCPUs (AMD EPYC, Intel Xeon).", "HSE06 single point, 3 runs (175 atoms): 608 to 1,364 s each on 16 vCPUs (AMD EPYC, Intel Xeon)."]}